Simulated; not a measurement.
{"formula": "SrGa2", "space_group": "P6/mmm", "property": "surface energy and work function", "of": {"face": "(0 0 0 1)", "terminations": ["Sr, with 2 Ga at 2.39 Å beneath it as cut", "2 Ga, with Sr at 2.39 Å beneath it as cut"]}, "method": {"name": "r²SCAN on a slab", "program": "dft", "known_error": "In our r²SCAN tests, work functions were 0.2 eV too low on average and up to 0.7 (37 faces of 16 crystals), and five elements' mean surface energies within 21% of measurement; compounds' are untested."}, "notes": ["Those differ slightly, which adds to the error of any difference between the runs, and can by itself fail a check.", "The surface stress is rough: in our test on one face of a metal, it went from 0.8 to 1.9 N/m with the mesh and the thickness.", "The cut breaks 37.2 Sr–Ga (3.45 Å) bonds per nm², for the two new faces together.", "The slab's two sides differ, so its energy and stress are their means, and any pair of numbers is in the order of the terminations.", "The slab is bare and stoichiometric. A learned potential (PET-OMat) chose its cut and starting positions, from which r²SCAN relaxed it, with its middle held. A reconstruction may have been missed, and no other thickness was tried."], "caution": "The crystal's structure or ground state is in some doubt; see the notes after the results.", "structure": {"cell": {"a": 4.313, "c": 4.78}, "sites": [["Sr", "1a", 0, 0, 0], ["Ga", "2d", "1/3", "2/3", 0.5]], "relaxed_in": "r²SCAN", "starting_structure": "a calculated one from the Materials Project", "slab": {"atoms": 9, "thickness_A": 14.3, "surface_cell": {"a": 4.31, "b": 4.31, "gamma": 120.0}}}, "values": {"mean_surface_energy_J_per_m2": 1.08, "work_function_eV": [3.13, 4.76], "mean_tensile_surface_stress_averaged_over_directions_N_per_m": -0.6, "outer_atoms_move_out_from_slab_middle_A": [{"Sr": -0.26}, {"Ga": -0.07}]}, "ground_state": {"method": "r²SCAN", "program": "dft", "energy_above_hull_meV_per_atom": 0, "magnetic_order": "none"}, "notes_on_the_results": {"notes": ["Another cut of this face gives 1.01 J/m².", "The remaining notes are on the crystal's structure and ground state.", "Learned potentials relaxed some other structures of this formula and put them higher, and DFT didn't calculate them, so one may still be lower."]}, "run_times": {"this_property": ["The learned potential PET-OMat, first guess at the structure, which DFT may not use (3 atoms): 8 s on 4 vCPUs (Intel Xeon).", "The learned potential PET-OMat, screening and relaxations of candidate slabs, 3 runs (at most 112 atoms): from 24 s (1 face) to 1.7 min (12 faces) on 16 vCPUs, summing to 2.6 min.", "r²SCAN relaxation in a fixed cell, 2 runs (81 k-points, cell with vacuum): 22 s (9 atoms, 5 steps) and 87 s (15 atoms, 6 steps) on 4 vCPUs.", "r²SCAN relaxation in a fixed cell, 2 runs (cell with vacuum, 5 steps): 19 s (18 atoms, 45 k-points) and 37 s (24 atoms, 36 k-points) on 16 vCPUs (AMD EPYC).", "r²SCAN single point, 5 runs: from 5 s (3 atoms, 2,366 k-points) to 56 s (3 atoms, 3,887 k-points) on 4 vCPUs, summing to 3.0 min.", "r²SCAN single point, 2 runs: 10 s (6 atoms, 1,456 k-points) and 30 s (24 atoms, 78 k-points, cell with vacuum) on 16 vCPUs (AMD EPYC).", "r²SCAN single point (18 atoms, 104 k-points, cell with vacuum): 57 s on 16 vCPUs (AMD EPYC).", "Together these used 1.7 vCPU-hours.", "These runs were for 4 cuts of its faces together."]}}